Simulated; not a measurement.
{"formula": "CaSnO3", "space_group": "R-3c", "property": "infrared spectrum", "method": {"name": "r²SCAN, from the harmonic vibrations at Γ and the Born charges", "program": "dft", "known_error": "In our tests of r²SCAN on 200 measured infrared and Raman lines of 41 crystals, half of the frequencies were within 1.6% and nine in ten within 7%, soft ones worst, but no intensity was compared with a measurement."}, "notes": ["By symmetry, the optical modes are A1g + 4Eg, seen in Raman spectra alone; 3A2u + 5Eu, seen in infrared spectra alone; and 2A1u + 3A2g, seen in neither.", "Only a few kinds of bond are examined in naming a mode's motion, so it may also stretch others.", "The lines are at their harmonic, transverse frequencies, and a negative one is imaginary. Stability away from Γ wasn't calculated. Intensities are areas, averaged over directions and for a mole of the formula as it's written. A relative one has the largest as 100, and is null where symmetry forbids the line. Brackets give the direction of the field that is absorbed. Only the main shares of the kinetic energy are given.", "The values leave out spin–orbit coupling.", "The remaining notes are on the crystal's structure and ground state.", "The gap in r²SCAN is typically 20 to 30% too narrow, by our tests."], "caution": "Some of these results are doubtful; see the notes after them.", "structure": {"cell": {"a": 5.639, "c": 13.65}, "sites": [["Ca", "6a", 0, 0, 0.25], ["Sn", "6b", 0, 0, 0], ["O", "18e", 0.4081, 0, 0.25]], "relaxed_in": "r²SCAN", "starting_structure": "a calculated one from the Open Quantum Materials Database"}, "values": {"infrared_active_lines": 8, "strongest_line_cm-1": null, "as_calculated_for_the_unstable_structure": {"strongest_line_cm-1": 379, "its_intensity_km_per_mol": 1493, "total_intensity_km_per_mol": 3758, "highest_polar_longitudinal_frequency_cm-1": 754, "lines": [{"frequency_cm-1": -108, "symmetry": "A2u (∥ c)", "relative_intensity": 32, "raman_active": false, "kinetic_energy": "Ca 60%, O 39%"}, {"frequency_cm-1": 13, "symmetry": "Eg", "relative_intensity": null, "raman_active": true, "kinetic_energy": "O 82%, Ca 18%"}, {"frequency_cm-1": 41, "symmetry": "A2g", "relative_intensity": null, "raman_active": false, "kinetic_energy": "Ca 91%"}, {"frequency_cm-1": 109, "symmetry": "Eu (⊥ c)", "relative_intensity": 19, "raman_active": false, "kinetic_energy": "O 78%, Ca 21%"}, {"frequency_cm-1": 233, "symmetry": "Eu (⊥ c)", "relative_intensity": 5, "raman_active": false, "kinetic_energy": "Sn 54%, Ca 27%, O 19%"}, {"frequency_cm-1": 242, "symmetry": "A2u (∥ c)", "relative_intensity": 13, "raman_active": false, "kinetic_energy": "O 44%, Sn 36%, Ca 20%"}, {"frequency_cm-1": 268, "symmetry": "Eg", "relative_intensity": null, "raman_active": true, "kinetic_energy": "Ca 81%, O 19%"}, {"frequency_cm-1": 268, "symmetry": "A1u", "relative_intensity": null, "raman_active": false, "kinetic_energy": "Sn 98%"}, {"frequency_cm-1": 278, "symmetry": "Eu (⊥ c)", "relative_intensity": 3, "raman_active": false, "kinetic_energy": "Sn 70%, Ca 23%"}, {"frequency_cm-1": 340, "symmetry": "A1g", "relative_intensity": null, "raman_active": true, "kinetic_energy": "O 100%"}, {"frequency_cm-1": 357, "symmetry": "A2g", "relative_intensity": null, "raman_active": false, "kinetic_energy": "O 91%"}, {"frequency_cm-1": 379, "symmetry": "Eu (⊥ c)", "relative_intensity": 100, "raman_active": false, "kinetic_energy": "O 77%"}, {"frequency_cm-1": 417, "symmetry": "A1u", "relative_intensity": null, "raman_active": false, "kinetic_energy": "O 98%"}, {"frequency_cm-1": 450, "symmetry": "Eg", "relative_intensity": null, "raman_active": true, "kinetic_energy": "O 99%"}, {"frequency_cm-1": 527, "symmetry": "Eg", "relative_intensity": null, "raman_active": true, "kinetic_energy": "O 100%", "motion": "stretches Sn–O"}, {"frequency_cm-1": 624, "symmetry": "A2u (∥ c)", "relative_intensity": 34, "raman_active": false, "kinetic_energy": "O 94%", "motion": "stretches Sn–O"}, {"frequency_cm-1": 667, "symmetry": "Eu (⊥ c)", "relative_intensity": 45, "raman_active": false, "kinetic_energy": "O 95%", "motion": "stretches Sn–O"}, {"frequency_cm-1": 757, "symmetry": "A2g", "relative_intensity": null, "raman_active": false, "kinetic_energy": "O 100%", "motion": "stretches Sn–O"}]}}, "ground_state": {"method": "r²SCAN", "program": "dft", "energy_above_hull_meV_per_atom": 35, "magnetic_order": "none"}, "notes_on_the_results": {"notes": ["No line or strength counts as a value, since the structure is unstable.", "The Born charges, as means over directions and each element's atoms, are 2.46 for Ca, 4.21 for Sn and −2.22 for O. A line's dipole needn't follow from the mean Born charges, since their principal values run from −2.98 to −1.71 for O.", "An imaginary frequency means that in r²SCAN the crystal would distort along that vibration. Moving the atoms along the vibration at 108i cm⁻¹ would lower the space group to R3c.", "The remaining notes are on the crystal's structure and ground state.", "The crystal lies 35 meV per atom above another structure of this formula, a measured one (COD 9015404) in space group Pnma."]}, "run_times": {"this_property": ["r²SCAN DFPT Γ-point phonons, permittivity and Born charges with their ground state (10 atoms, 4×4×4 k-mesh, further k-points of its own for the field's response): 24 s on 16 vCPUs (Intel Xeon)."]}}